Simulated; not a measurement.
{"what": "Modifying a surface, as before an etch: O replaced by 2 Br, on bare monoclinic HfO₂(-111)", "coverage": "1 exchange in the cell, which is 0.8 per nm², or 1/3 for each (1×1) cell of the unreconstructed face", "series": "The coverage changes, through 1, 2, 4, 7 and 9 in the cell.", "method": "Plane-wave PAW DFT in our DFT code, with a smooth cutoff centred on 570 eV, a Γ-centred 2×2 mesh, a dipole correction, and Gaussian smearing of 0.02 eV, extrapolated to zero. Slabs and gases were relaxed in r²SCAN+rVV10. RPBE, rev-vdW-DF2 and HSE06 are single points on the r²SCAN+rVV10 structures and lattice, and of those only rev-vdW-DF2 has dispersion. The cell keeps the untreated lattice, so a modified layer can be strained. Energies have no zero-point, thermal or spin–orbit terms, and none is a barrier. Each slab's energy had a search for lower electronic states, spin-polarised ones included (a lighter one in HSE06). Each gas is the lowest of a few shapes, in each functional's own lowest spin, which needn't be the measured ground state.", "starting_surface": "Hf₃₆O₇₂, over 131.0 Å². The slab was cut from the bulk crystal, with 3 trilayers, of which the lowest is held. Its back is bare and relaxed.", "search": "Basin hopping with short anneals, on the learned potentials PET-MAD-XS and PET-MAD-S (1.6), which have no spin, tried 6,007 structures, with the added atoms on the surface, in its bonds and beneath it. The lowest structures on like materials and with other added elements were also tried here, first on a learned potential. The surface's own atoms could move, but none was added or lost beyond the exchange, which fixes only the net composition. A structure didn't count if a molecule had come off, if two like added atoms had bonded, if one lay among the held atoms, or if it stood over 6 Å above the starting top. DFT calculated 13 of them and relaxed 4, with PET-MAD-S choosing the optimiser's steps. The lowest in this cell needn't be the real surface's form, nor one that it can reach.", "known_errors": "This surface's values haven't been checked against measurements. On elemental metals, r²SCAN+rVV10 overbound 14 measured adatoms by a mean 12% of their bonds (0.41 eV), and RPBE erred by 5%. Against nine measured enthalpies of reactions among main-group gases, the bare electronic energies were off by a mean 2% (0.16 eV) in r²SCAN+rVV10, 8% in RPBE, 5% in rev-vdW-DF2 and 2% in HSE06. Against four of tungsten's fluorides, which also lack spin–orbit coupling, r²SCAN+rVV10 overbound by a mean 7% (0.9 eV). Removal energies haven't been checked against measurements, and aren't etch rates. They can jump by several eV between coverages, with how well the hole heals. Of about 1,600 whose remaining atoms another calculation also reached, a fifth were over 10% lower with the rest in its lowest known form. RPBE's removal energies can be far below the others'. In one test each on Si, TiN and HfO₂, relaxing the slabs in RPBE at its own volume raised them by 1, 5 and 19% (up to 0.65 eV), which closed under a fifth of that difference. A second search, twice as hard and from another seed, ended over 0.05 eV a cell above or below the first in 3 of 78 plain overlayers, and in 33 of 76 rebuilt layers. Those 33 differed by a median 3% of the mean reaction energy (0.04 eV), and four by over 10%. On the same structures and one k-point, VASP differed from our DFT code by a mean 0.7% in both 173 reaction energies (0.01 eV) and 100 removal energies (0.03 eV).", "lowest_structure_in_r²SCAN+rVV10": "The added atoms lie on the surface, and break none of its back bonds.", "reaction_energies_eV (negative is downhill)": [{"reaction": "O(surface) + 2 HBr(g) → 2 Br(surface) + H₂O(g)", "mean_from_the_starting_surface": {"r²SCAN+rVV10": -2.49, "RPBE": -1.32, "rev-vdW-DF2": -2.11, "HSE06": -2.06}, "methods_on_its_sign": "they agree"}, {"reaction": "O(surface) + Br₂(g) → 2 Br(surface) + 1/2 O₂(g)", "mean_from_the_starting_surface": {"r²SCAN+rVV10": -1.05, "RPBE": 0.09, "rev-vdW-DF2": -0.57, "HSE06": -0.54}, "methods_on_its_sign": "they disagree, though the two with dispersion agree"}], "the_modified_layer": {"about": "All in r²SCAN+rVV10, as means over each group. For the surface's own atoms, two numbers are the values before and after the modification. Bonds are judged by distance. A back bond joins two of the starting surface's atoms, other than H and terminal groups, and counts as broken once it's 25% longer or another atom has gone into it. ICOHP (more negative for a stronger covalent bond, and not a bond energy) and the bond order ICOBI come from our DFT code's own, still provisional projection, and compare only between bonds of the same elements. Bader's charges are left out where their basins are in doubt. Löwdin's depend on the projection, and show only trends.", "added_atoms": [{"atoms": "2 Br, bonded to 2 Hf", "height_over_those_Å": 2.14, "Bader_charge_e": -0.67, "Löwdin_charge_e": -0.3, "Br–Hf": {"length_Å": 2.837, "range_Å": [2.71, 3.11], "ICOHP_eV": -2.66, "ICOBI": 0.45}}], "lowest_and_highest_added_atom_over_the_starting_top_Å": [0.86, 1.05], "mean_distance_to_the_nearest_like_added_atom_Å": {"Br": 4.27}, "the_surface's_atoms": [{"atoms": "2 Hf, bonded to 1 Br of the added atoms", "rise_Å": -0.03, "Bader_charge_e": [2.69, 2.67], "change_of_Löwdin_charge_e": -0.07, "back_bonds_an_atom": {"before": 6.5, "kept": 6.0, "lost_in_the_exchange": 0.5}, "kept_back_bonds": {"to": "O", "length_Å": [2.153, 2.138], "ICOHP_eV": [-4.36, -4.44], "ICOBI": [0.529, 0.54]}}, {"atoms": "1 Hf, bonded to 2 Br of the added atoms", "rise_Å": 0.0, "Bader_charge_e": [2.69, 2.67], "change_of_Löwdin_charge_e": -0.09, "back_bonds_an_atom": {"before": 6.0, "kept": 5.0, "lost_in_the_exchange": 1.0}, "kept_back_bonds": {"to": "O", "length_Å": [2.171, 2.118], "ICOHP_eV": [-4.33, -4.74], "ICOBI": [0.541, 0.593]}}], "broken_back_bonds_in_the_cell": 0}, "levels_eV": {"about": "The edges are the highest filled and lowest empty levels on the mesh, from the vacuum over the top face. The whole slab's are often states of its untreated back. They are a thin slab's, which may be surface states, and aren't the bulk's ionisation energy or electron affinity.", "edges": {"r²SCAN+rVV10": {"before": {"whole_slab": [-6.84, -2.36]}, "after": {"whole_slab": [-6.92, -2.78]}}, "HSE06": {"before": {"whole_slab": [-7.53, -1.91]}, "after": {"whole_slab": [-7.46, -2.35]}}}, "rise_of_the_vacuum_level_over_the_held_atoms'_potential": {"r²SCAN+rVV10": 0.41, "RPBE": 0.41, "rev-vdW-DF2": 0.37, "HSE06": 0.41}}, "other_structures": {"others_that_r²SCAN+rVV10_relaxed_to_within_0.01_to_0.2_eV_a_cell": 2, "some_with_other_sites_or_bonds (which needn't be the next lowest)": [{"r²SCAN+rVV10_energy_above_this_one_eV_a_cell": 0.06, "added_atoms": "1 Br bonded to 1 Hf; 1 Br bonded to 2 Hf. Broken bonds of the surface's own: 0."}, {"r²SCAN+rVV10_energy_above_this_one_eV_a_cell": 0.74, "added_atoms": "2 Br bonded to 2 Hf. Broken bonds of the surface's own: 1. New ones: 2."}]}, "structure": {"about": "Relaxed in r²SCAN+rVV10, in Cartesian Å, and without its 63 deepest atoms.", "cell": [[11.87, 0.0, 0.0], [-4.945, 11.033, 0.0], [0.0, 0.0, 28.0]], "added": ["Br -3.09 10.56 11.83", "Br 1.14 9.98 11.64"], "others": ["O 6.62 6.29 10.77", "O 0.28 2.57 10.77", "O -2.31 5.36 10.31", "O 3.94 9.02 10.28", "O 3.29 1.77 10.25", "O 3.89 5.31 10.20", "O 9.48 1.60 10.18", "O -1.53 8.88 9.99", "Hf 5.12 7.16 9.88", "Hf -0.70 10.90 9.87", "O 0.14 5.16 9.87", "O 6.37 8.88 9.86", "Hf -1.19 3.50 9.86", "O 5.68 1.43 9.79", "O 6.51 3.78 9.66", "O 0.94 7.50 9.63", "Hf -1.10 6.91 9.59", "Hf 4.49 3.26 9.58", "Hf 5.14 10.61 9.57", "Hf -3.58 9.39 9.44", "Hf 1.38 1.80 9.35", "Hf 7.70 5.47 9.34", "Hf 7.60 2.00 9.32", "Hf 2.02 5.68 9.32", "O 0.14 0.17 9.24", "Hf 2.20 9.05 9.18", "O -3.20 7.37 8.86", "O 3.09 11.02 8.82", "O 2.43 3.70 8.81", "O -2.35 10.94 8.63", "O 8.82 3.57 8.61", "O 3.25 7.27 8.58", "O 0.45 10.06 8.41", "O 6.01 6.41 8.28", "O -0.22 2.84 8.26", "O -1.09 6.56 7.63", "O 4.53 2.92 7.62", "O 5.11 10.17 7.61", "O -3.98 9.28 7.28", "O 7.23 1.93 7.27", "O 1.62 5.61 7.27", "O 2.42 9.18 7.05", "O 8.04 5.52 7.05", "O 1.77 1.84 7.03"]}, "beyond_DFT": {"method": "The RPA is exact exchange and the random-phase approximation's correlation on PBEsol's orbitals, in our DFT code, as single points without spin on the r²SCAN+rVV10 structures, and rSE adds renormalised single excitations. The slabs have one shifted k-point, or 2×2 where that needed a large correction, and 10 Å or more of vacuum, and the response a cutoff of 200 eV, with our DFT code's own corrections for the mesh and that cutoff. A 2×2 mesh moved three such energies by at most 2%, and six with large corrections by 1 to 22% (about 0.02 eV at most). 400 eV moved three on Si(100) by about 1%. These values haven't been checked against measurements.", "k_mesh": "1×1", "reaction": "O(surface) + 2 HBr(g) → 2 Br(surface) + H₂O(g)", "mean_from_the_starting_surface_eV": {"RPA": -2.29, "RPA+rSE": -2.32}, "doubts": ["rSE may overbind on a metal with an empty d shell: against 13 measured adsorptions on TiO₂ it did so by a mean 29% (0.23 eV), where the plain RPA erred by 8%."]}, "run_times": ["r²SCAN+rVV10 relaxation of the starting surface in our DFT code, with other functionals' single points (108 atoms): 774 s on 16 vCPUs (AMD EPYC).", "r²SCAN+rVV10 relaxations of a gas in our DFT code, with other functionals' single points, 4 runs (2 to 3 atoms): 143 to 800 s each on 8 vCPUs (AMD EPYC).", "relaxations with the treatment undone, on the learned potential PET-MAD-S (1.6): 122 s on 16 vCPUs (AMD EPYC).", "HSE06 single points in our DFT code, from r²SCAN+rVV10's states, 2 runs (108 to 109 atoms): 57 to 64 s each on one H200.", "basin hopping on the learned potentials PET-MAD-XS and PET-MAD-S (1.6), 2 runs (109 atoms): 1,025 to 1,674 s each on 16 vCPUs (AMD EPYC, Intel Xeon).", "r²SCAN+rVV10 relaxations of a coverage's candidates in our DFT code, with other functionals' single points (109 atoms): 2,738 s on 16 vCPUs (AMD EPYC).", "relaxations with a learned potential, and not DFT, 2 runs (109 atoms): 1 s each on one shared H100.", "a look for atoms to remove, on the learned potential PET-MAD-S (1.6): 1 s on 16 vCPUs (AMD EPYC).", "the RPA on PBEsol's orbitals, in our DFT code, 3 runs (2 to 109 atoms): 13 to 52 s each on one H200.", "the RPA on PBEsol's orbitals, in our DFT code (3 atoms): 14 s on one H100."]}